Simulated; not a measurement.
{"formula": "La2RhAl3", "space_group": "R-3m", "property": "electric field gradients and quadrupole couplings", "method": {"name": "r²SCAN", "program": "dft", "known_error": "In our tests on 74 crystals, 83 quadrupole couplings of various elements lay typically 10% from the measured ones, and within 25% four times in five, though small ones can be far off."}, "notes": ["The gradients are for atoms at rest. Vzz is the tensor's principal value of largest size. A coupling is the size of eQVzz/h, for the isotope's tabulated quadrupole moment Q (Stone, IAEA, INDC(NDS)-0833, 2021)."], "caution": "Some of these results are doubtful; see the notes after them.", "values": {"sites": {"La": {"Vzz_1e21_V_per_m2": 5.7, "asymmetry": 0.0, "isotope": "139La", "quadrupole_coupling_size_MHz": 28.4, "highest_NQR_line_MHz": 6.08}, "Rh": {"Vzz_1e21_V_per_m2": 1.49, "asymmetry": 0.0}, "Al": {"Vzz_1e21_V_per_m2": 1.3, "asymmetry": 0.34, "Vzz_axis": "at right angles to c", "isotope": "27Al", "quadrupole_coupling_size_MHz": 4.62, "highest_NQR_line_MHz": 1.36}}}, "structure": {"cell": {"a": 5.629, "c": 13.7}, "sites": [["La", "6c", 0, 0, 0.3746], ["Rh", "3a", 0, 0, 0], ["Al", "9d", 0.5, 0, 0.5]], "relaxed_in": "r²SCAN", "starting_structure": "a calculated one from the Alexandria database"}, "ground_state": {"method": "r²SCAN", "program": "dft", "energy_above_hull_meV_per_atom": 54, "magnetic_order": "none"}, "notes_on_the_results": {"notes": ["By Löwdin's projections, Al's p orbital along the axis of Vzz holds 0.66 electrons, and the two across it 0.78 each on average. These counts move charge from anions to cations, so they compare only between sites with like neighbours, and to about 0.03 electron. In our tests an imbalance of under 0.2 electron followed the gradient poorly.", "At La and Rh, a coarser mesh of k-points may change the gradient by up to a quarter, or by 0.04 × 10²¹ V/m² where it is small.", "The remaining notes are on the crystal's structure and ground state.", "Another structure of this formula, one from Alexandria in space group P6_3/mmc, lies 26 meV per atom below the crystal."]}, "run_times": {"this_property": ["r²SCAN single point with electric field gradients (6 atoms, 15×15×15 k-mesh): 13 s on 16 vCPUs (Intel Xeon).", "r²SCAN single point with electric field gradients (6 atoms, 12×12×12 k-mesh): 29 s on 4 vCPUs (Intel Xeon).", "r²SCAN single point (6 atoms, 9×9×9 k-mesh): 11 s on 4 vCPUs (Intel Xeon).", "Together these used 6.1 vCPU-minutes."]}}